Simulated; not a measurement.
{"formula": "Ba2CuAlF9", "space_group": "P2_1", "property": "effective masses", "method": {"name": "r²SCAN without spin–orbit coupling or phonons, as the bare bands' conductivity masses, averaged over each edge's carriers at 300 K", "program": "The DFT code and BoltzTraP2 26.3.1", "known_error": "We have no test on magnets or on bands as narrow as its electrons' and holes', whose masses depend strongly on the functional, and whose real carriers often hop as small polarons."}, "notes": ["A carrier's mass is the harmonic mean over directions.", "The distance to the next band is the least at one k-point, among the states within 0.1 eV of the edge.", "A density-of-states mass is that of one band with both spins which would hold as many carriers.", "The moments are held in their order, which a real crystal may have lost at 300 K. Another order, even of nearly the same energy, can halve or double a heavy mass.", "Values are capped at 50 mₑ. A heavier mass is only rough, and the interpolation's noise can make it far too light.", "Coordinates of k are in the reciprocal axes of the conventional cell.", "The remaining notes are on the crystal's structure and ground state.", "r²SCAN can choose the wrong magnetic order, or give one to a crystal that really has none."], "caution": "Some of these results are doubtful; see the notes after them.", "values": {"electron_mass_mₑ": 11, "electron_masses_by_direction_mₑ": {"along a": 3.7, "along c": "over 50", "along b": "over 50"}, "electron_density_of_states_mass_mₑ": 11, "effective_density_of_conduction_states_at_300_K_per_cm3": 9e+20, "conduction_bottom_at": "near k = (0.5, 0.4, −0.5)", "distance_to_the_next_conduction_band_of_its_spin_eV": 0.0, "distance_to_the_conduction_bottom_of_the_other_spin_eV": 4.0, "hole_mass_mₑ": 17, "hole_masses_by_direction_mₑ": {"along b": 13, "at 6° from c": 13, "at 6° from the normal to the bc plane": 40}, "hole_density_of_states_mass_mₑ": 7.8, "effective_density_of_valence_states_at_300_K_per_cm3": 5.5e+20, "valence_top_at": "Γ", "distance_to_the_next_valence_band_of_its_spin_eV": 0.0, "distance_to_the_valence_top_of_the_other_spin_eV": 0.69}, "structure": {"cell": {"a": 5.392, "b": 7.313, "c": 9.203, "beta": 90.46}, "sites": [["Ba", "2a", 0.2423, 0, 0.0565], ["Ba", "2a", 0.2497, 0.2256, 0.5838], ["Cu", "2a", 0.2497, 0.5163, 0.2327], ["Al", "2a", 0.2541, 0.7053, 0.6727], ["F", "2a", 0.0059, 0.6821, 0.1732], ["F", "2a", 0.0147, 0.8877, 0.6535], ["F", "2a", 0.0136, 0.5384, 0.6737], ["F", "2a", 0.2284, 0.3593, 0.0516], ["F", "2a", 0.25, 0.6976, 0.4749], ["F", "2a", 0.2632, 0.7262, 0.8621], ["F", "2a", 0.5061, 0.3868, 0.3482], ["F", "2a", 0.5062, 0.037, 0.3288], ["F", "2a", 0.5021, 0.1779, 0.8296]], "relaxed_in": "r²SCAN", "starting_structure": "a calculated one from the Materials Project"}, "ground_state": {"method": "r²SCAN", "program": "dft", "energy_above_hull_meV_per_atom": 18, "magnetic_order": "ferromagnetic", "kind_of_order_is_decided_in_this_method": false}, "notes_on_the_results": {"notes": ["Electrons, whose edge lies at a point near k = (0.5, 0.4, −0.5): 3.69 mₑ along a, 230 along c and 240 along b, with a harmonic mean of 10.7. Their density-of-states mass, that of one band with both spins which would hold as many carriers as all their valleys do, is 10.9 mₑ. At the edge's own wavevector, the next band of its spin lies 0.01 eV higher. Among the states within 0.1 eV of the edge, that vertical distance falls to zero. The other spin's edge lies about 4.00 eV higher.", "HSE06 puts the conduction bottom at zone-boundary point k = (0.5, 0, −0.5), so the electrons' masses may differ from these.", "The gap of these bands, 1.07 eV, is well under HSE06's, 4.31, but HSE06 can overstate the gaps of such compounds, so either may be the nearer.", "The remaining notes are on the crystal's structure and ground state.", "The magnetic order is undecided, since the lowest states are too close to rank with confidence.", "The gap depends on the order: in r²SCAN and on the same k-points, another state, with opposed spins and no net moment, has a gap that is 0.12 eV wider.", "Without a U, the gap in r²SCAN of a compound with moments on an open d shell can be several times too narrow."]}, "run_times": {"this_property": ["r²SCAN single point with band energies, 6 runs (26 atoms, 120 k-points, spin-polarised): from 39 s (bands at 5 k-points) to 4.0 min (bands at 320 k-points) on 16 vCPUs (AMD EPYC), summing to 13 min.", "BoltzTraP2, band interpolation and Boltzmann transport (26 atoms, 4 bands, 300 irreducible k-points): 3 s on 4 vCPUs (Intel Xeon).", "Together these used 3.6 vCPU-hours."]}}